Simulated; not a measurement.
{"formula": "NaLiAl4Si2O10(OH)2", "space_group": "C2", "property": "band gap", "method": {"name": "HSE06, without phonons or spin–orbit coupling, but for the values that name the coupling", "program": "dft"}, "notes": ["Coordinates of k are in the reciprocal axes of the conventional cell."], "structure": {"cell": {"a": 5.113, "b": 8.857, "c": 19.287, "beta": 95.16}, "sites": [["Na", "2a", 0, 0.0006, 0], ["Na", "2b", 0, 0.1739, 0.5], ["Li", "4c", 0.2408, 0.3411, 0.75], ["Al", "4c", 0.037, 0.5083, 0.6076], ["Al", "4c", 0.0401, 0.3354, 0.1075], ["Al", "4c", 0.2426, 0.5022, 0.25], ["Al", "4c", 0.246, 0.6727, 0.75], ["H", "4c", 0.0422, 0.0045, 0.1515], ["H", "4c", 0.0537, 0.1681, 0.6515], ["Si", "4c", 0.0322, 0.6665, 0.1064], ["Si", "4c", 0.0437, 0.8389, 0.6064], ["O", "4c", 0.0492, 0.5241, 0.699], ["O", "4c", 0.0474, 0.6552, 0.1931], ["O", "4c", 0.0511, 0.0173, 0.2013], ["O", "4c", 0.0559, 0.1573, 0.7013], ["O", "4c", 0.0969, 0.8381, 0.6931], ["O", "4c", 0.1034, 0.3367, 0.199], ["O", "4c", 0.1457, 0.5098, 0.078], ["O", "4c", 0.1491, 0.6804, 0.5777], ["O", "4c", 0.2053, 0.8091, 0.0846], ["O", "4c", 0.2081, 0.9782, 0.5775], ["O", "4c", 0.2276, 0.1888, 0.0772], ["O", "4c", 0.2321, 0.3579, 0.5847]], "relaxed_in": "r²SCAN", "starting_structure": "a calculated one from the Open Quantum Materials Database"}, "values": {"band_gap_eV": 7.24, "gap_type": "indirect, but nearly direct", "valence_top_at": "zone-boundary point k = (0.5, 0.5, −0.5)", "conduction_bottom_at": "Γ", "least_direct_gap_eV": 7.26, "least_direct_gap_at": "Γ", "band_gap_with_spin_orbit_eV": 7.23}, "ground_state": {"method": "r²SCAN", "program": "dft", "energy_above_hull_meV_per_atom": 0, "band_gap_eV": 6.15, "magnetic_order": "none"}, "notes_on_the_results": {"notes": ["The gap with spin–orbit coupling is HSE06's, less the 0.01 eV that the coupling takes from the gap in r²SCAN on this structure."], "on_the_method": {"known_error": "In our tests on 19 crystals other than halides to which it gave over 6 eV, HSE06 missed the measured gap, mostly an edge of absorption, by 0.65 eV on average, and was usually too narrow."}}, "run_times": {"this_property": ["HSE06 single point with band energies (44 atoms, 15 k-points, bands at 6 k-points): 1.8 min on 16 vCPUs (Intel Xeon).", "r²SCAN+SOC single point with band energies (44 atoms, 24 k-points, with a search for the band edges over many further k-points): 2.1 min on 16 vCPUs (Intel Xeon).", "Together these used 63 vCPU-minutes.", "Of these, the runs added for a study of the band edges with spin–orbit coupling (methods run: r²SCAN+SOC) used 34 vCPU-minutes.", "A calculation may also rest on runs that weren't added for it."]}}